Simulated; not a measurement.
{"material": "amorphous Sb₁₈Se₈₂", "nominal_atomic_percent": {"Sb": 18.0, "Se": 82.0}, "how_its_cells_were_made": "A learned potential (a NEP) cooled 6 melts of about 100 atoms (starting temperature 1200 K) at 0.7 K/ps, under 0.3 GPa, and another, PET-MAD, annealed them. VASP, in r²SCAN+rVV10 without spin, then relaxed each glass's atoms and volume at 0 K. The melts were cooled under a load, which was chosen to bring six trial glasses near their measured densities. So fast a quench leaves more disorder than a real glass has, and the composition may really crystallise or unmix.", "cells": 6, "density": {"method": "The volume that VASP's r²SCAN+rVV10 gave after the learned potential's quench.", "known_error": "It was about 4% under the measured density in 32 chalcogenide glasses and films.", "g_per_cm3": 4.66}, "thermal_conductivity": {"method": "Calculated by the harmonic theory of Allen and Feldman, in r²SCAN+rVV10 without spin, by our plane-wave PAW DFT code. That relaxed each cell's atoms again at its volume, to 0.003 eV/Å, and found its force constants by perturbation theory, at 300 eV and Γ. They were interpolated to 4×4×4 wavevectors, with the long-ranged forces of the Born charges. Those forces are left out in cells 2 and 6, where the filled and empty levels at that k-point, which may be a defect's, lie within 0.5 eV, and the levels there are smeared by 0.05 eV. A mode's diffusivity sums its couplings to the others by the heat flux, and we gave that sum's delta function a Gaussian's standard deviation of 0.33 meV, which is four spacings of the lower half of the modes. The modes have Bose–Einstein statistics, and the structure is frozen at every temperature. Anharmonicity, the long free paths of sound waves, any electrons' heat and a film's interfaces are left out.", "known_error": "It usually reads low, and it failed its check on changes. For about 35 chalcogenide glasses and films at room temperature, it gave a median of about 0.75 of the measured value, and 0.6 to 1.15 for eight in ten. Most bulk selenides read about 0.7, as did Ge₂Sb₂Te₅, the best-measured film, while one laboratory's films and two Te-rich glasses mostly read high. It followed the changes among bulk Ge–Ga–Se glasses, but among like tellurides it did worse than assuming none. Other temperatures are unchecked, and many such glasses soften or crystallise below 600 K.", "numerical_tests": "In tests on about ten chalcogenide cells, another k-point moved the value at 300 K by up to 4%, and the recommended 500 eV by about 1% at most. Leaving out the Born charges' forces lowered it by 2 to 6%. VASP's force constants, with our own sum, gave 7% more in one cell. Twice the atoms moved GeSe₂'s by −1 ± 3%.", "cautions": ["Some of these results are doubtful; see the notes after them."], "at_300_k_w_per_m_k": 0.139, "its_standard_error_over_the_cells": 0.002, "by_cell_at_300_k_w_per_m_k": {"1": 0.138, "2": 0.145, "3": 0.138, "4": 0.137, "5": 0.144, "6": 0.131}, "thermal_diffusivity_at_300_k_mm2_per_s": 0.108, "by_temperature_w_per_m_k": {"100 K": 0.129, "150 K": 0.135, "200 K": 0.137, "250 K": 0.138, "300 K": 0.139, "400 K": 0.14, "500 K": 0.14, "600 K": 0.14}, "notes_on_the_results": {"cautions": ["In cell 5, some interpolated modes away from Γ are imaginary, and are left out."]}}, "minimum_thermal_conductivity": {"method": "Cahill and Pohl's formula, for comparison, with the speeds of sound from Voigt's averages of VASP's r²SCAN+rVV10 elastic constants. For those a learned potential proposed how the ions follow a strain.", "known_error": "It reads high. For about 35 chalcogenides, the value at 300 K was a median 1.3 times the measured one, and 1.1 to 2.1 for eight in ten. Such cells' Young's moduli average about 14% under the measured ones, so the speeds are probably a little low.", "longitudinal_and_transverse_speeds_km_per_s": [2.09, 1.12], "at_300_k_w_per_m_k": 0.24, "at_high_temperature_w_per_m_k": 0.24}, "thermodynamics": {"method": "Our harmonic sums over the same r²SCAN+rVV10 modes of our DFT code, at constant volume.", "known_error": "They weren't checked against measurements. They leave out anharmonicity, expansion, the glass transition and the configurational entropy.", "heat_capacity_j_per_g_k": {"100 K": 0.216, "150 K": 0.249, "200 K": 0.264, "250 K": 0.272, "300 K": 0.276, "400 K": 0.281, "500 K": 0.284, "600 K": 0.285}, "vibrational_entropy_at_300_k_j_per_k_and_mole_of_atoms": 45.2, "zero_point_energy_mev_per_atom": 22.9}, "vibrations": {"method": "Our sums over the same harmonic r²SCAN+rVV10 modes and Allen–Feldman diffusivities of our DFT code, with the cells pooled. A participation ratio is 1 where all atoms share a mode's energy equally.", "known_error": "They weren't checked against measurements. In four cells of various glasses, VASP's wavenumbers agreed within about 5 cm⁻¹ (root mean square). So small a cell describes the lowest band poorly, and overstates a localised mode's participation ratio.", "columns": ["per cent of the modes", "their mean diffusivity in mm²/s", "per cent of the conductivity at 300 K", "their mean participation ratio at Γ", "per cent of the infrared intensity at Γ, by the Born charges of cells 1, 3, 4 and 5"], "by_wavenumber_per_cm": {"0 to 20": [3.7, 0.397, 14.2, 0.44, 0.3], "20 to 40": [11.5, 0.254, 28.1, 0.5, 2.1], "40 to 60": [12.7, 0.178, 21.8, 0.49, 3.9], "60 to 80": [11.8, 0.13, 14.6, 0.44, 5.9], "80 to 100": [10.4, 0.091, 9.0, 0.39, 7.8], "100 to 120": [8.7, 0.063, 5.1, 0.29, 7.6], "120 to 140": [4.8, 0.026, 1.2, 0.15, 4.1], "140 to 160": [2.2, 0.02, 0.4, 0.07, 6.7], "160 to 180": [3.6, 0.026, 0.8, 0.09, 19.1], "180 to 200": [5.6, 0.029, 1.4, 0.12, 17.5], "200 to 220": [7.5, 0.027, 1.8, 0.15, 12.7], "220 to 240": [6.2, 0.015, 0.8, 0.11, 6.3], "240 to 260": [5.8, 0.009, 0.5, 0.08, 2.9], "260 to 280": [4.7, 0.006, 0.2, 0.06, 2.2], "280 to 300": [0.6, 0.001, 0.0, 0.02, 0.8], "300 to 320": [0.1, 0.0, 0.0, 0.02, 0.0]}}, "run_times": ["r²SCAN+rVV10 relaxation, perturbation theory with a field and Allen–Feldman sums in our DFT code, 4 runs (100 atoms): 1,089 to 1,484 s each on 16 vCPUs (AMD EPYC).", "r²SCAN+rVV10 relaxation, perturbation theory and Allen–Feldman sums in our DFT code, 2 runs (100 atoms): 999 to 1,051 s each on 16 vCPUs (AMD EPYC)."]}